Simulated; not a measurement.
{"formula": "Sc8As3PS4", "space_group": "R-3m", "property": "relaxed structure and formation energy", "method": {"name": "r²SCAN", "program": "dft", "known_error": "On compounds other than oxides and halides in our tests, it missed measured formation enthalpies by 0.06 eV per atom and volumes by 1.6% on average. Its competing phases and elements may have used any of our builds. Put on one zero, their energies agreed within 0.13 meV per atom in nine of ten, but about one magnetic run in fifty ended in another state."}, "notes": ["A learned potential took the relaxation's first steps, and DFT finished it. No distortion of lower symmetry was looked for, except any that an order of spins or orbitals brings, so the crystal may be unstable against one.", "The hull is built from a list of measured and predicted phases of these elements, in the same method. Most of those were relaxed by a learned potential and then loosely by DFT, which in a few left the potential's cell as it was.", "In our tests the cohesive energies of 22 transition metals missed by 0.4 eV per atom on average, and a compound carries its elements' errors in proportion.", "The states at the Fermi level are averaged over about 0.1 eV.", "A label such as Sc1 counts that element's sites, in the structure's order.", "The formation energy is relative to hcp Sc (ferromagnetic in r²SCAN, unlike the real metal; the moments lower that metal by about 40 meV per Sc atom), black As (not its usual form), black P (measured enthalpies usually start from red P or else from white P, which lies higher) and orthorhombic S₈.", "Our list of phases has no other structure of this formula, so none was compared."], "structure": {"cell": {"a": 7.541, "c": 18.449}, "sites": [["Sc", "6c", 0, 0, 0.2506], ["Sc", "18h", 0.1635, 0.8365, 0.5824], ["As", "9d", 0.5, 0, 0.5], ["P", "3b", 0, 0, 0.5], ["S", "3a", 0, 0, 0], ["S", "9e", 0.5, 0, 0]], "relaxed_in": "r²SCAN", "before_relaxation": {"source": "a calculated one from the Alexandria database", "space_group": "R-3m", "cell": {"a": 7.553, "c": 18.477}, "sites": [["Sc", "6c", 0, 0, 0.2511], ["Sc", "18h", 0.1633, 0.8367, 0.5828], ["As", "9d", 0.5, 0, 0.5], ["P", "3b", 0, 0, 0.5], ["S", "3a", 0, 0, 0], ["S", "9e", 0.5, 0, 0]]}}, "values": {"formation_energy_eV_per_atom": -1.893, "energy_above_hull_meV_per_atom": 9, "cohesive_energy_eV_per_atom": 5.4, "band_gap_eV": 0.0, "states_at_fermi_level_per_eV_per_atom": 0.36, "unenhanced_sommerfeld_coefficient_mJ_per_K2_per_mol_of_atoms": 0.86, "density_g_per_cm3": 4.08, "volume_Å3_per_atom": 18.93, "magnetic_order": "none", "dimensions_of_bonding": 3, "is_polar": false, "nearest_neighbours_Å": {"Sc–P": 2.62, "Sc–S": 2.66, "Sc–As": 2.67}, "neighbours": {"Sc1": "3 S at 2.66 Å and 3 As at 2.67 Å [ScS₃As₃ octahedron]", "Sc2": "1 P at 2.62 Å, 3 S (2 at 2.66 and 1 at 2.71 Å), 2 As at 2.67 Å and 12 Sc at 3.70 to 3.84 Å [ScPS₃As₂ octahedron]", "As": "6 Sc at 2.67 Å", "P": "6 Sc at 2.62 Å", "S1": "6 Sc at 2.71 Å", "S2": "6 Sc at 2.66 Å"}, "lowest_mixture_of_other_formulas": [{"formula": "Sc3As2S", "space_group": "Immm", "share_of_atoms": 0.562, "formation_energy_eV_per_atom": -1.797, "structure_is_from": "OQMD"}, {"formula": "Sc3PS2", "space_group": "Immm", "share_of_atoms": 0.375, "formation_energy_eV_per_atom": -2.025, "structure_is_from": "Alexandria"}, {"formula": "ScS", "space_group": "P6_3/mmc", "share_of_atoms": 0.062, "formation_energy_eV_per_atom": -2.123, "structure_is_by_analogy": true}], "energy_above_that_mixture_meV_per_atom": 9}, "notes_on_the_results": {"notes": ["Through its 3 As and 3 S, Sc1 shares edges with 12 Sc, and corners with 6 Sc (Sc–S/As–Sc 180°). Through its 2 As, 1 P and 3 S, Sc2 shares edges with 12 Sc, and corners with 6 Sc (Sc–P/S/As–Sc 180°).", "No lower state came from starting with parallel spins."]}, "run_times": {"relaxation_and_ground_state": ["The learned potential PET-MAD, first guess at the structure, which DFT may not use (16 atoms): 15 s on 4 vCPUs (AMD EPYC).", "r²SCAN single point, 4 runs (16 atoms): from 15 s (5×5×5 k-mesh, light settings) to 28 s (5×5×5 k-mesh, spin-polarised, light settings) on 4 vCPUs (Intel Xeon), summing to 93 s.", "r²SCAN single point (16 atoms, 9×9×9 k-mesh): 16 s on 16 vCPUs (AMD EPYC).", "r²SCAN relaxation (16 atoms, 5×5×5 k-mesh, 5 steps): 9 s on 16 vCPUs (AMD EPYC).", "r²SCAN single point with band energies (16 atoms, 196 k-points, bands at 101 k-points): 16 s on 16 vCPUs (AMD EPYC).", "Together these used 18 vCPU-minutes."]}}